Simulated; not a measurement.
{"formula": "LaCo2Ga9", "space_group": "P6/mmm", "property": "electric field gradients and quadrupole couplings", "method": {"name": "r²SCAN", "program": "dft", "known_error": "In our tests on 74 crystals, 83 quadrupole couplings of various elements lay typically 10% from the measured ones, and within 25% four times in five, though small ones can be far off."}, "notes": ["The gradients are for atoms at rest. Vzz is the tensor's principal value of largest size. A coupling is the size of eQVzz/h, for the isotope's tabulated quadrupole moment Q (Stone, IAEA, INDC(NDS)-0833, 2021). A site's number counts its element's sites in the structure's order.", "The remaining notes are on the crystal's structure and ground state.", "r²SCAN puts the magnetic metals Cr, Fe and Co too low in energy beside many of their compounds, so one that has been made can seem unstable, most of all where that element is among its competing phases."], "caution": "Some of these results are doubtful; see the notes after them.", "values": {"sites": {"La": {"Vzz_1e21_V_per_m2": -3.17, "asymmetry": 0.0, "isotope": "139La", "quadrupole_coupling_size_MHz": 15.8, "highest_NQR_line_MHz": 3.39}, "Co": {"Vzz_1e21_V_per_m2": -1.93, "asymmetry": 0.0, "isotope": "59Co", "quadrupole_coupling_size_MHz": 19.6, "highest_NQR_line_MHz": 4.2}, "Ga1": {"Vzz_1e21_V_per_m2": -17.2, "asymmetry": 0.33, "Vzz_axis": "at right angles to c (towards a neighbouring Co)", "isotope": "69Ga", "quadrupole_coupling_size_MHz": 71.2, "highest_NQR_line_MHz": 36.3}, "Ga2": {"Vzz_1e21_V_per_m2": 3.95, "asymmetry": 0.22, "Vzz_axis": "at right angles to c", "isotope": "69Ga", "quadrupole_coupling_size_MHz": 16.3, "highest_NQR_line_MHz": 8.23}}}, "structure": {"cell": {"a": 7.781, "c": 3.858}, "sites": [["La", "1a", 0, 0, 0], ["Co", "2c", "1/3", "2/3", 0], ["Ga", "3f", 0.5, 0, 0], ["Ga", "6m", 0.2083, 0.4166, 0.5]], "relaxed_in": "r²SCAN", "starting_structure": "a calculated one from the Alexandria database"}, "ground_state": {"method": "r²SCAN", "program": "dft", "energy_above_hull_meV_per_atom": 41, "magnetic_order": "none"}, "notes_on_the_results": {"notes": ["By Löwdin's projections, Ga1's p orbital along the axis of Vzz holds 0.86 electrons, and the two across it 0.62 each on average; Ga2's p orbital along the axis of Vzz holds 0.65 electrons, and the two across it 0.74 each on average. These counts move charge from anions to cations, so they compare only between sites with like neighbours, and to about 0.03 electron. In our tests such counts followed large changes of a gradient, but not always those of about 10%.", "At La and Co, a coarser mesh of k-points may change the gradient by up to a quarter, or by 0.04 × 10²¹ V/m² where it is small."]}, "run_times": {"this_property": ["r²SCAN single point with electric field gradients (12 atoms, 1,088 k-points): 13 s on 16 vCPUs (AMD EPYC).", "r²SCAN single point with electric field gradients (12 atoms, 637 k-points): 29 s on 4 vCPUs (AMD EPYC).", "r²SCAN single point (12 atoms, 637 k-points): 40 s on 4 vCPUs (AMD EPYC).", "Together these used 8.1 vCPU-minutes."]}}